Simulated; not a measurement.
{"reaction": "CoCl2(tmeda) + H2O → CoCl(OH)(tmeda) + HCl", "what": "Exchange of Cl in dichloro(tetramethylethylenediamine)cobalt with H2O, in the gas", "ligands": {"tmeda": "tetramethylethylenediamine", "OH": "hydroxo"}, "about": "Each species is calculated as one uncharged molecule in vacuum, in its lowest form found, whatever its form in a real solid, liquid or vapour. Molecules are chosen to fill series, and some have never been made.", "series": ["Exchange of Cl in CoCl2(tmeda) with a co-reactant, in the gas"], "method": {"program": "The DFT code, in Gaussian basis sets, with all electrons and scalar relativity (X2C).", "structures": "Shapes, conformers and spins were searched with the learned potential OrbMol-v2. The lowest few of each spin were then relaxed in PBE0-D3(BJ), which also gave the harmonic vibrations. That used x2c-TZVPPall on C and H, and the energies' basis on other atoms.", "energies": "Single points on those structures, each with a search for lower electronic states, in x2c-TZVPPall (quadruple zeta from K on) with added diffuse functions, and with no counterpoise correction. Open shells are unrestricted, and so is a singlet where that lowers it. Each species has the spin that is lowest in ωB97M-V, which is the main method. ωB97M(2) is a double hybrid. Its second-order term can fail badly for a partly filled d shell, above all in the first row.", "CCSD(T)": "On restricted Hartree–Fock orbitals, in x2c-TZVPPall, plus MP2's change on going to x2c-QZVPPall with added diffuse functions. Hf to Hg instead have cc-pwCVTZ-PP and cc-pwCVQZ-PP, with core potentials. The valence is correlated, with any shells just under it, and the rest is frozen. It isn't extrapolated to a complete basis.", "thermal_terms": "An ideal gas at 1 bar, of rigid rotors with PBE0-D3(BJ)'s unscaled harmonic vibrations. The entropy of modes under about 100 cm⁻¹ is damped by Grimme's formula. Only one conformer counts, so entropies and free energies of floppy molecules are rough. All the methods share these terms, and the spin–orbit shift.", "charges_and_bond_orders": "Intrinsic charges and spin populations come from the DFT code's own form of intrinsic atomic orbitals, and bond orders are Wiberg–Mayer indices in similar orbitals.", "spin_orbit_coupling": "Only degenerate radicals' first-order lowering is counted, from their PBE0 orbitals, or for a free atom from the DFT code's built-in PBE atom."}, "check_against_measurements": "This reaction counts as unchecked, as the check had too few cases like it. On 30 measured exchange enthalpies (nearly all the mean, per ligand, of replacing all of a centre's halides, methyls or hydrides with HF or water), ωB97M-V is off by a mean of 5 kJ/mol (11%), and passes the marks that were set beforehand.", "check_of_the_search": "Of 139 random reactions that were searched again, with 2.5 times the effort and other random starts, 0 of 263 species and 2 of 32 saddles came out over 4 kJ/mol lower. The largest fall in a barrier was 41 kJ/mol (13%). The reaction enthalpies moved by a mean of 0.1 kJ/mol (0.04%). That leaves out 1 whose repeat hadn't ended.", "products_less_reactants": {"enthalpy_at_298_K_kJ_per_mol": {"ωB97M-V": 100.1, "PBE0-D3(BJ)": 104.2, "r²SCAN-D4": 96.6, "ωB97M(2)": 98.0, "CCSD(T)": 94.7}, "agreement": "The 5 values agree on its sign. They span 10 kJ/mol, or 9% of ωB97M-V's.", "its_parts_kJ_per_mol": {"ωB97M-V electronic energy": 108.9, "spin–orbit shift": 0.0, "PBE0-D3(BJ) zero-point energy": -8.4, "heating to 298 K": -0.4}, "PBE0-D3(BJ)_entropy_at_298_K_J_per_mol_K": 5, "ωB97M-V_Gibbs_energy_at_1_bar_kJ_per_mol": {"298 K": 99, "500 K": 97, "700 K": 95}, "D3(BJ)_dispersion's_part_of_PBE0's_value_kJ_per_mol": 4.2}, "barrier": {"path": "One step, in the reactant's spin, in which one molecule of the co-reactant binds to the centre, and passes a hydrogen to the leaving ligand's donor atom. No other mechanism was searched, and one may be faster. Any complex of the two reactants isn't calculated here. Where a Lewis acid meets a base such as NH3 or H2O, the barrier from their complex can be higher by 100 kJ/mol or more.", "no_result": "In 32 tries the learned potential OrbMol-v2 found no saddle point that joins these reactants and products. That doesn't show that there is none."}, "species": [{"species": "CoCl2(tmeda)", "name": "dichloro(tetramethylethylenediamine)cobalt", "formula": "C6H16Cl2CoN2", "spin": "quartet", "⟨S²⟩_in_ωB97M-V": 3.757, "spins_tried": ["doublet", "quartet"], "starts_relaxed": {"by the learned potential": 46, "by DFT, until clearly higher": 3}, "in_PBE0-D3(BJ)": {"bonds_to_the_centre": [{"ligand": "Cl", "count": 2, "distances_Å": {"Co–Cl": 2.201}, "bond_order": 0.48, "relaxed_force_constant_N_per_m": 162, "ligand's_intrinsic_charge_e": -0.7}, {"ligand": "tmeda", "count": 1, "binds": "by 2 of its 2 possible donor atoms", "distances_Å": {"Co–N": [2.127, 2.128]}, "sum_of_those_bonds'_orders": 0.47, "ligand's_intrinsic_charge_e": 0.23}], "angles_degrees": {"Cl–Co–Cl": [131], "Cl–Co–N": [107, 108], "N–Co–N": [87]}, "centre's_charge_e": {"intrinsic": 1.18, "Bader": 1.18}, "centre's_intrinsic_spin_population": 2.68, "dipole_moment_D": 8.48, "highest_filled_level_eV": -6.47, "orbital_gap_eV": 5.11, "zero_point_energy_kJ_per_mol": 602.7, "entropy_at_298_K_J_per_mol_K": 511, "strongest_harmonic_infrared_bands_[cm⁻¹,km/mol]": [[393, 78], [1496, 102], [1502, 44], [3016, 193], [3028, 98]], "atoms_Å": "Co 0.000 0.000 0.000; Cl -1.974 0.817 -0.529; Cl 1.358 0.502 1.657; C -1.519 -2.591 0.071; N -0.146 -2.120 -0.114; C 0.728 -2.763 0.870; C 0.309 -2.389 -1.485; C 1.498 -1.525 -1.857; N 1.171 -0.094 -1.773; C 2.393 0.705 -1.671; C 0.399 0.340 -2.940; H -1.589 -3.672 -0.101; H -2.182 -2.060 -0.609; H -1.837 -2.374 1.089; H 0.708 -3.853 0.745; H 0.392 -2.503 1.871; H 1.749 -2.401 0.772; H 0.567 -3.449 -1.607; H -0.527 -2.182 -2.155; H 2.325 -1.713 -1.170; H 1.847 -1.785 -2.864; H 3.034 0.554 -2.549; H 2.931 0.435 -0.764; H 2.127 1.758 -1.603; H 0.131 1.388 -2.821; H 0.986 0.211 -3.857; H -0.530 -0.219 -3.016"}}, {"species": "H2O", "name": "water", "formula": "H2O", "smiles": "O", "spin": "singlet"}, {"species": "CoCl(OH)(tmeda)", "name": "chloro(hydroxo)(tetramethylethylenediamine)cobalt", "formula": "C6H17ClCoN2O", "spin": "quartet", "⟨S²⟩_in_ωB97M-V": 3.758, "spins_tried": ["doublet", "quartet"], "electronic_energies_of_other_low_spins_over_this_one_kJ_per_mol": {"doublet": {"ωB97M-V": 59.0, "PBE0-D3(BJ)": 66.1, "r²SCAN-D4": 30.2, "ωB97M(2)": 16.0}}, "starts_relaxed": {"by the learned potential": 98, "by DFT, until clearly higher": 2}, "in_PBE0-D3(BJ)": {"bonds_to_the_centre": [{"ligand": "Cl", "count": 1, "distances_Å": {"Co–Cl": 2.215}, "bond_order": 0.46, "relaxed_force_constant_N_per_m": 152, "ligand's_intrinsic_charge_e": -0.72}, {"ligand": "OH", "count": 1, "distances_Å": {"Co–O": 1.84}, "bond_order": 0.55, "relaxed_force_constant_N_per_m": 255, "ligand's_intrinsic_charge_e": -0.69}, {"ligand": "tmeda", "count": 1, "binds": "by 2 of its 2 possible donor atoms", "distances_Å": {"Co–N": [2.139, 2.147]}, "sum_of_those_bonds'_orders": 0.44, "ligand's_intrinsic_charge_e": 0.2}], "angles_degrees": {"Cl–Co–N": [106, 108], "Cl–Co–O": [136], "N–Co–N": [86], "N–Co–O": [99, 110]}, "centre's_charge_e": {"intrinsic": 1.21, "Bader": 1.22}, "centre's_intrinsic_spin_population": 2.67, "dipole_moment_D": 7.0, "highest_filled_level_eV": -5.94, "orbital_gap_eV": 5.37, "zero_point_energy_kJ_per_mol": 633.1, "entropy_at_298_K_J_per_mol_K": 518, "strongest_harmonic_infrared_bands_[cm⁻¹,km/mol]": [[597, 117], [692, 86], [1495, 97], [3008, 217], [3019, 119]], "atoms_Å": "Co 0.000 0.000 0.000; Cl 1.224 1.266 1.343; O -1.310 0.301 -1.256; H -1.104 0.825 -2.029; C -0.635 -1.385 2.599; N -1.000 -1.472 1.186; C -2.449 -1.343 1.036; C -0.531 -2.727 0.590; C 0.954 -2.676 0.286; N 1.280 -1.596 -0.654; C 2.702 -1.268 -0.579; C 0.924 -1.962 -2.024; H -1.114 -2.187 3.175; H -0.948 -0.418 2.989; H 0.444 -1.442 2.722; H -2.772 -0.413 1.503; H -2.698 -1.289 -0.022; H -2.972 -2.181 1.515; H -1.095 -2.884 -0.331; H -0.744 -3.579 1.250; H 1.288 -3.646 -0.107; H 1.514 -2.491 1.204; H 2.941 -0.913 0.422; H 2.924 -0.464 -1.279; H 3.323 -2.139 -0.828; H -0.147 -2.126 -2.110; H 1.467 -2.863 -2.341; H 1.181 -1.141 -2.691"}}, {"species": "HCl", "name": "hydrogen chloride", "formula": "HCl", "smiles": "Cl", "spin": "singlet"}], "run_times": ["search over shapes, conformers and spins, with the learned potential OrbMol-v2, 4 runs (2 to 28 atoms): 9 to 650 s each on 4 vCPUs (AMD EPYC).", "PBE0-D3(BJ) relaxations and vibrations, in the DFT code, 2 runs (27 to 28 atoms): 1,363 to 1,412 s each on 16 vCPUs (AMD EPYC).", "single points in four functionals, with PBE0's charges and bond orders, in the DFT code, 3 runs (27 to 28 atoms): 595 to 678 s each on 16 vCPUs (AMD EPYC).", "PBE0-D3(BJ) relaxations and vibrations, in the DFT code, 2 runs (2 to 3 atoms): 4 to 7 s each on 4 vCPUs (AMD EPYC).", "single points in four functionals, with PBE0's charges and bond orders, in the DFT code, 2 runs (2 to 3 atoms): 8 to 13 s each on 4 vCPUs (AMD EPYC).", "CCSD(T) in a triple-zeta basis, and MP2 in a quadruple-zeta one, in the DFT code, 2 runs (27 to 28 atoms): 242 to 471 s each on one H200.", "CCSD(T) in a triple-zeta basis, and MP2 in a quadruple-zeta one, in the DFT code, 2 runs (2 to 3 atoms): 3 s each on 4 vCPUs (AMD EPYC).", "search for the saddle point, with the learned potential OrbMol-v2 (30 atoms): 1,474 s on 4 vCPUs (AMD EPYC)."]}